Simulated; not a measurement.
{"formula": "K4CaCe3S8", "space_group": "R-3m", "property": "magnetic ground state among collinear orders", "method": {"name": "r²SCAN+rVV10", "program": "dft", "known_error": "On compounds of Ce, Yb and the actinides in our tests, it told rightly whether a magnet has a net moment or is an antiferromagnet in 29 of 41, and gave moments to 30 of 43 that have no magnetic order. Its competing phases and elements may have used any of our builds. Put on one zero, their energies agreed within 0.13 meV per atom in nine of ten, but about one magnetic run in fifty ended in another state."}, "notes": ["The moments are spins alone, and a site's is that within a sphere whose radius is about 0.4 of its atom's shortest bond.", "The polarisation is averaged over about 0.1 eV.", "r²SCAN leaves the 4f electron of trivalent Ce at the Fermi level, which can make an insulator a metal. A partly filled 4f shell has several states in r²SCAN, and a calculation can end in one that is up to 0.1 eV per atom above the lowest.", "r²SCAN+rVV10 can give a metal moments that are too large, or that the real one lacks, and can choose the wrong order.", "The moment on Ce is the spin alone, without the orbital moment, which opposes the spin and is usually larger."], "caution": "Some of these results are doubtful; see the notes after them.", "values": {"magnetic_order": "ferromagnetic", "kind_of_order_is_decided_in_this_method": false, "net_moment_μB_per_formula_unit": 2.0, "magnetisation_T": 0.054, "site_moments_μB": {"Ce": 0.71}, "spin_polarisation_at_fermi_level_percent": 100, "whole_band_gap_of_the_insulating_spin_eV": 2.74, "list_of_orders": [{"order": "parallel spins", "energy_meV_per_magnetic_atom": 0}, {"order": "spins opposed in none of the Ce–Ce pairs at 4.16 Å, none at 7.20 Å and all at 7.63 Å", "energy_meV_per_magnetic_atom": 0.0}, {"order": "spins opposed in 2/3 of the Ce–Ce pairs at 4.16 Å, 1/3 at 7.20 Å and 1/3 at 7.63 Å", "energy_meV_per_magnetic_atom": 2.6}, {"order": "spins opposed in 2/3 of the Ce–Ce pairs at 4.16 Å, 2/3 at 7.20 Å and 1/3 at 7.63 Å", "energy_meV_per_magnetic_atom": 2.7}]}, "structure": {"cell": {"a": 8.315, "c": 21.725}, "sites": [["K", "3a", 0, 0, 0], ["K", "9e", 0.5, 0, 0], ["Ca", "3b", 0, 0, 0.5], ["Ce", "9d", 0.5, 0, 0.5], ["S", "6c", 0, 0, 0.2365], ["S", "18h", 0.1637, 0.8363, 0.0978]], "relaxed_in": "r²SCAN+rVV10", "starting_structure": "a calculated one from the Alexandria database"}, "ground_state": {"method": "r²SCAN+rVV10", "program": "dft", "energy_above_hull_meV_per_atom": 0}, "notes_on_the_results": {"notes": ["By their coarse meshes of k-points, the list's energies can be several meV off.", "The magnetic order is undecided, since the lowest states are too close to rank with confidence. One of them has opposed spins and no net moment, and the values are for another.", "This is the lowest state found from six collinear starts. The list's distances and energies, per Ce, are from rougher runs with fewer k-points, on the structure relaxed from parallel spins. With the full k-points, and relaxed only where that promised a gain, the best other state lies within 0.1 meV per Ce of it. The list leaves out further states, from +2.8 up.", "The ground state's Fermi level lies less than 0.1 eV above a gap of about 1.3 eV, with 2 electrons between them for every 16 atoms, and less than 0.1 eV below a gap of about 0.7 eV, with 1 hole between them for every 16 atoms. It is a half-metal, with its gap in the minority spin."]}}